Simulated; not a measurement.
{"formula": "Mn3B", "space_group": "Cmcm", "property": "magnetic ground state among collinear orders", "method": {"name": "r²SCAN", "program": "dft", "known_error": "On metals of V to Ni other than oxides and halides in our tests, it told rightly whether a magnet has a net moment or is an antiferromagnet in 82 of 96, made strong magnets' net moments 14% too large on average, and gave moments to 13 of 22 that have no magnetic order. Its competing phases and elements may have used one too. Put on one zero, their energies agreed within 0.13 meV per atom in nine of ten, but about one magnetic run in fifty ended in another state."}, "notes": ["The moments are spins alone, and a site's is that within a sphere whose radius is about 0.4 of its atom's shortest bond.", "A label such as Mn1 counts that element's sites, in the structure's order.", "Plain r²SCAN's moments in the antiferromagnetic metals that we tested were about right where the measured ones are large, but 1 to 2 μB too high where those are about 2 μB or less. Plain r²SCAN also gives moments, small or large, to many metals that have no magnetic order."], "caution": "Some of these results are doubtful; see the notes after them.", "structure": {"cell": {"a": 2.998, "b": 8.318, "c": 6.904}, "sites": [["Mn", "4c", 0, 0.0691, 0.25], ["Mn", "8f", 0, 0.3597, 0.0588], ["B", "4c", 0, 0.7635, 0.25]], "relaxed_in": "r²SCAN", "starting_structure": "a calculated one from the Alexandria database"}, "values": {"magnetic_order": "antiferromagnetic", "kind_of_order_is_decided_in_this_method": true, "net_moment_μB_per_formula_unit": 0.0, "site_moments_μB": {"Mn1": [2.94, -2.94], "Mn2": [2.66, -2.66], "B": [0.08, -0.08]}, "list_of_orders": [{"order": "the ground state's order (spins opposed in all of the Mn2–Mn2 pairs at 2.47 Å, half at 2.50 Å, half of the Mn1–Mn2 pairs at 2.65 Å and none at 2.75 Å)", "energy_meV_per_magnetic_atom": -264}, {"order": "spins opposed in all of the Mn2–Mn2 pairs at 2.47 Å, all at 2.50 Å, none of the Mn1–Mn2 pairs at 2.65 Å and none at 2.75 Å", "energy_meV_per_magnetic_atom": -219}, {"order": "spins opposed in all of the Mn2–Mn2 pairs at 2.47 Å, half at 2.50 Å, half of the Mn1–Mn2 pairs at 2.65 Å and all at 2.75 Å", "energy_meV_per_magnetic_atom": -129}, {"order": "parallel spins", "energy_meV_per_magnetic_atom": 0}]}, "ground_state": {"method": "r²SCAN", "program": "dft", "energy_above_hull_meV_per_atom": 18}, "notes_on_the_results": {"notes": ["By their coarse meshes of k-points, the list's energies can be several meV off.", "Spins are opposed in all of the Mn2–Mn2 pairs at 2.47 Å and in half at 2.50 Å.", "This is the lowest state found from 43 collinear starts. The list's distances and energies, per Mn, are from rougher runs with fewer k-points, on one structure close to the final one. With the two compared states relaxed and with the full k-points, this state lies 215 meV per Mn below parallel spins. The list leaves out further states, from −128 up.", "In its magnetic order, a distortion shifts atoms by up to 0.08 Å, which is averaged out in the structure that is given."]}}